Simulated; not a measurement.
{"formula": "ZrCuSiP", "space_group": "P4/nmm", "property": "thermal expansion", "method": {"name": "the quasi-harmonic approximation to first order (Grüneisen's relation), by finite displacements in r²SCAN", "program": "The DFT code for the forces and stresses, with our own scripts for the phonons and their sums", "known_error": "In our test of r²SCAN on 24 metals, mostly elements, the mean coefficient near 300 K was typically 10% from the measured one, and nine in ten were within 27%, while along an axis r²SCAN and PBEsol differed by up to 7 × 10⁻⁶/K in seven metals, and by 17 in a layered one."}, "notes": ["The phonons are frozen waves at one special wavevector, in a supercell of 32 atoms, with the crystal pulled and pushed by up to 0.8%.", "The modes and the stiffness are kept as at 0 K, so above 300 K a real crystal's coefficient usually rises further than these do.", "The full quasi-harmonic approximation, which lets the crystal soften as it swells and here, as a simplification, takes each frequency as a straight line in the strain, is no surer than the first order.", "In our test, a finer set of wavevectors typically moved the Grüneisen parameter of a group of modes by under 0.1, but by up to 0.4, and its mean frequency by up to 6%.", "The listed modes are at the volume of 0 K, and their Grüneisen parameters are for pressure from all sides. A single mode's is less sure than a group's, above all at a low frequency.", "In a metal the axes are much less sure than their mean.", "Left out are defects, melting and other changes of phase, and any anharmonicity beyond the modes' shift with strain.", "A mean coefficient is over the directions, and at one temperature unless a range is named. The bulk moduli are Reuss's bound. Those at 0 and 300 K are the static lattice's at those temperatures' volumes, so they have only the softening that comes from swelling. The modes are grouped by frequency, and their Grüneisen parameters are weighted by heat capacity. Those, the thermal pressures and any compliances are at the volume of 0 K with zero-point motion, and the mean coefficient is the thermal pressure over three times the modulus there.", "Wavevectors q are in the reciprocal axes of the conventional cell."], "structure": {"origin_choice": 2, "cell": {"a": 3.578, "c": 9.511}, "sites": [["Zr", "2c", 0.25, 0.25, 0.2713], ["Cu", "2a", 0.75, 0.25, 0], ["Si", "2b", 0.75, 0.25, 0.5], ["P", "2c", 0.25, 0.25, 0.831]], "relaxed_in": "r²SCAN", "starting_structure": "a calculated one from the Materials Project"}, "values": {"mean_linear_expansion_at_300_K_1e-6_per_K": 10.0, "expansion_by_axis_at_300_K_1e-6_per_K": {"a": 9.2, "b": 9.2, "c": 11.6}, "thermal_pressure_by_axis_at_300_K_MPa_per_K": {"a": 4.4, "b": 4.4, "c": 4.1}, "compliances_at_0_K_per_TPa": {"S11 + S12": 3.43, "S13": -1.38, "S33": 5.75}, "mean_linear_expansion_by_temperature_1e-6_per_K": {"100 K": 5.3, "200 K": 8.9, "300 K": 10.0, "400 K": 10.5, "500 K": 10.7, "700 K": 11.0, "1000 K": 11.1, "1300 K": 11.2}, "mean_linear_expansion_from_300_to_1000_K_1e-6_per_K": 10.8, "fully_quasi_harmonic_expansion_at_300_K_1e-6_per_K": 10.5, "mean_gruneisen_parameter_at_300_K": 1.75, "mean_frequency_by_third_of_the_modes_cm-1": {"lowest": 135, "middle": 229, "highest": 323}, "gruneisen_parameter_by_third_of_the_modes": {"lowest": 1.9, "middle": 1.6, "highest": 1.7}, "part_of_mean_expansion_by_third_of_the_modes_1e-6_per_K": {"lowest": 3.8, "middle": 3.2, "highest": 3.0}, "thermal_pressure_at_300_K_MPa_per_K": 4.3, "zero_point_swelling_percent_of_volume": 0.54, "volume_at_300_K_Å3_per_atom": 15.39, "density_at_300_K_g_per_cm3": 5.77, "static_bulk_modulus_GPa": 144, "bulk_modulus_at_0_K_GPa": 142, "bulk_modulus_at_300_K_GPa": 139, "heat_capacity_at_constant_pressure_at_300_K_J_per_K_mol_atoms": 22.8, "specific_heat_at_300_K_J_per_g_K": 0.427, "electrons_part_of_heat_capacity_J_per_K_mol_atoms": 0.1, "calculated_wavevectors": [{"at": "q = (1/4, 1/4, 1/2)", "modes_as_cm-1_and_gruneisen_parameter": [[90, 2.2], [113, 1.8], [127, 2.7], [133, 1.4], [138, 1.1], [159, 2.2], [161, 1.5], [161, 1.8], [185, 1.84], [193, 2.0], [193, 1.82], [199, 1.72], [212, 1.05], [272, 1.84], [281, 1.68], [300, 1.19], [303, 1.32], [311, 2.16], [313, 1.58], [315, 1.58], [324, 1.84], [327, 1.85], [335, 1.85], [352, 1.76]]}]}, "ground_state": {"method": "r²SCAN", "program": "dft", "energy_above_hull_meV_per_atom": 18, "magnetic_order": "none"}, "notes_on_the_results": {"notes": ["The wavevectors were chosen by the learned potentials PET-OMAD and PET-MAD, which give 11.2 and 10.5 × 10⁻⁶/K for the mean coefficient at 300 K, on structures that the potentials relaxed and DFT didn't. In our tests such a set typically missed a denser one's mean coefficient by 1%, and one time in ten by 4%, and an axis by three times as much.", "No mode at these wavevectors has a negative Grüneisen parameter.", "In DFT the crystal has no imaginary mode at the wavevectors that were calculated for these numbers, near the volume that zero-point motion gives it. The electrons are smeared by 0.25 eV, which can hide an instability that comes from states near the Fermi level. The crystal is stable throughout the zone in the learned potentials PET-OMAD, PET-MAD and PET-OMat, on structures that the potentials relaxed and DFT didn't.", "A separate calculation of its harmonic spectrum, by frozen waves, found no imaginary mode at its own wavevectors."]}, "run_times": {"this_property": ["The learned potential PET-OMAD, relaxation, and quasi-harmonic phonons in supercells (8-atom unit cell): 2.8 min on 4 vCPUs (AMD EPYC).", "The learned potential PET-MAD, relaxation, and quasi-harmonic phonons in supercells (8-atom unit cell): 4.7 min on 4 vCPUs (AMD EPYC).", "The learned potential PET-OMat, relaxation, and quasi-harmonic phonons in supercells (8-atom unit cell): 2.9 min on 4 vCPUs (AMD EPYC).", "r²SCAN single point, 14 runs (8 atoms, 726 k-points): 19 to 24 s each on 4 vCPUs (Intel Xeon), summing to 4.9 min.", "r²SCAN single point, 16 runs (32 atoms, 60 k-points): 28 to 79 s each on 16 vCPUs (Intel Xeon), summing to 12 min.", "Together these used 4.2 vCPU-hours."]}}